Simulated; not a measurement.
{"formula": "Sr2AgGa", "space_group": "P2_1/m", "property": "Bader charges", "method": {"name": "r²SCAN, with Bader's analysis of the density", "program": "our DFT code", "known_error": "In our tests on over 100 crystals, our DFT code's and VASP's mean charges of an element differed by 0.01 e in the median, and by about 0.3 e at most, in perchlorates, where our DFT code's match a calculation with all the electrons."}, "notes": ["A Bader charge is not an oxidation state: in a salt it's usually smaller, and in an alloy it also counts how the atoms share the space.", "Our own script averages the atoms' charges, and gives any maximum of the density on a bond between two like atoms of a non-metal or metalloid to those atoms.", "Electrons between the atoms, as in an electride, count as an atom's unless the density has a maximum there."], "values": {"mean_charges_e": {"Sr": 1.28, "Ag": -1.22, "Ga": -1.35}, "mean_basin_volumes_Å3": {"Sr": 23.7, "Ag": 38.2, "Ga": 40.5}}, "structure": {"cell": {"a": 6.07, "b": 4.764, "c": 9.036, "beta": 105.05}, "sites": [["Sr", "2e", 0.2114, 0.25, 0.427], ["Sr", "2e", 0.7156, 0.25, 0.9298], ["Ag", "2e", 0.6697, 0.25, 0.2762], ["Ga", "2e", 0.1638, 0.25, 0.7772]], "relaxed_in": "r²SCAN", "starting_structure": "a calculated one from the Alexandria database"}, "ground_state": {"method": "r²SCAN", "program": "our DFT code", "energy_above_hull_meV_per_atom": 46, "magnetic_order": "none"}, "run_times": {"this_property": ["Our DFT code, r²SCAN single point with Bader charges (8 atoms, 336 k-points): 24 s on 16 vCPUs (Intel Xeon)."]}}